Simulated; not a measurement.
{"formula": "Rb6MnTe4", "space_group": "P6_3mc", "property": "electric field gradients and quadrupole couplings", "method": {"name": "r²SCAN+rVV10", "program": "dft", "known_error": "In our tests on 74 crystals, none a known magnet or with a U, 83 quadrupole couplings lay typically 10% from the measured ones, but small ones can be far off, and in four salts with nearly degenerate d orbitals Fe's Mössbauer splittings were mostly 1.6 to 3 times too large."}, "notes": ["The gradients are for atoms at rest. Vzz is the tensor's principal value of largest size. A coupling is the size of eQVzz/h, for the isotope's tabulated quadrupole moment Q (Stone, IAEA, INDC(NDS)-0833, 2021). A site's number counts its element's sites in the structure's order.", "Spin–orbit coupling is left out, which can move the gradients at and beside Te. In our tests it moved some heavy elements' by next to nothing, and Bi's in Bi₂Se₃ by over half.", "The gradients are those of the magnetic state, whose order, uneven filling of the orbitals or slight distortion can give a site a gradient or an asymmetry that the structure's symmetry forbids. Where it makes a site's atoms differ, the largest is given. An NQR line leaves out the hyperfine field of that order, which would split it.", "The remaining notes are on the crystal's structure and ground state.", "Without a U, the gap in r²SCAN+rVV10 of a compound with moments on an open d shell can be several times too narrow.", "r²SCAN+rVV10 can choose the wrong magnetic order, or give one to a crystal that really has none."], "caution": "Some of these results are doubtful; see the notes after them.", "values": {"sites": {"Rb1": {"Vzz_1e21_V_per_m2": 3.33, "asymmetry": 0.83, "isotope": "87Rb", "quadrupole_coupling_size_MHz": 10.8, "highest_NQR_line_MHz": 5.97}, "Rb2": {"Vzz_1e21_V_per_m2": -3.7, "asymmetry": 0.2, "isotope": "87Rb", "quadrupole_coupling_size_MHz": 11.9, "highest_NQR_line_MHz": 6.01}, "Mn": {"Vzz_1e21_V_per_m2": 0.102, "asymmetry": 0.0, "Vzz_axis": "along c (towards a neighbouring Te)", "isotope": "55Mn", "quadrupole_coupling_size_MHz": 0.812, "highest_NQR_line_MHz": 0.244}, "Te1": {"Vzz_1e21_V_per_m2": 8.14, "asymmetry": 0.0}, "Te2": {"Vzz_1e21_V_per_m2": 11.6, "asymmetry": 0.15}}}, "structure": {"cell": {"a": 11.306, "c": 8.576}, "sites": [["Rb", "6c", 0.1478, 0.8522, 0], ["Rb", "6c", 0.4762, 0.5238, 0.3104], ["Mn", "2b", "1/3", "2/3", 0.6935], ["Te", "2b", "1/3", "2/3", 0.0185], ["Te", "6c", 0.1975, 0.8025, 0.5946]], "relaxed_in": "r²SCAN+rVV10", "starting_structure": "a guess, made by putting other elements into another crystal's structure, and relaxing or resizing it with learned potentials"}, "ground_state": {"method": "r²SCAN+rVV10", "program": "dft", "energy_above_hull_meV_per_atom": 0, "magnetic_order": "antiferromagnetic"}, "notes_on_the_results": {"notes": ["By Löwdin's projections, Mn's d orbitals hold 5.36 electrons, and dxy + dx²−y² − (dxz + dyz)/2 − dz² is 0.00, with z along the axis of Vzz. These counts move charge from anions to cations, so they compare only between sites with like neighbours, and to about 0.03 electron. A positive imbalance makes Vzz more positive, but uneven p orbitals, which aren't counted, often outweigh it.", "Where the asymmetry is near 1, Vzz's sign and axis say little.", "The remaining notes are on the crystal's structure and ground state.", "The spins lie 7.8 Å or more apart and hardly couple, so they would be paramagnetic at all but the lowest temperatures."]}, "run_times": {"this_property": ["r²SCAN+rVV10 single point with electric field gradients (22 atoms, 80 k-points, spin-polarised): 2.1 min on 16 vCPUs (Intel Xeon).", "r²SCAN+rVV10 single point (22 atoms, 80 k-points, spin-polarised): 3.3 min on 16 vCPUs (Intel Xeon).", "Together these used 87 vCPU-minutes."]}}